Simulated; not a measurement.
{"formula": "TiNi", "space_group": "Pm-3m", "property": "the elastic constants, and the bulk, shear and Young's moduli", "method": {"name": "small strains, starting from the crystal as relaxed in OFR2", "program": "VASP 6.6.1", "run_in": "OFR2", "as_run": ["VASP strained the relaxed crystal, in OFR2."], "in_general": "The cell is strained slightly along each independent direction, its atoms are relaxed, and the elastic constants are read from the stresses, in the ground state's own method and magnetic order. The moduli are Hill's means for a dense polycrystal at 0 K. They say how a perfect crystal gives at first, and nothing of when it yields or breaks. Our DFT code, VASP or ABINIT gives the forces and stresses, and our own scripts fit the constants to them. Outside our DFT code they also relax the atoms, and they correct VASP's stress for its cutoff."}, "notes": ["VASP strained the relaxed crystal, in OFR2."], "structure": {"cell": {"a": 2.976}, "sites": [["Ti", "1a", 0, 0, 0], ["Ni", "1b", 0.5, 0.5, 0.5]], "relaxed_in": "OFR2", "starting_structure": "a calculated one from the Materials Project"}, "values": {"bulk_modulus_in_GPa": 178, "shear_modulus_in_GPa": 34, "Young's_modulus_in_GPa": 97}, "notes_on_the_results": {"notes": ["Elastic constants in GPa (atoms relaxed under strains of about 2%): C₁₁ = 204, C₁₂ = 164, C₄₄ = 49.7.", "A polycrystal, by Hill's mean: bulk modulus 178 GPa, shear modulus 34.4 GPa, Young's modulus 96.9 GPa, Poisson's ratio 0.41."]}, "run_times": {"this_calculation": ["The learned potential PET-OMat, finite-difference Hessian to precondition DFT's relaxation, 2 runs (2 atoms): 1 s each on 4 vCPUs (AMD EPYC).", "VASP, OFR2 relaxation in a fixed cell for the elastic constants, 2 runs (2 atoms, 27×27×27 k-mesh, 1 step): 3.5 to 4.5 min each on 32 vCPUs.", "Together these used 4.3 vCPU-hours."]}}